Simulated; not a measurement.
{"formula": "La2Rh4Sb3As", "space_group": "P-4m2", "property": "relaxed structure and formation energy", "method": {"name": "r²SCAN", "program": "dft", "known_error": "On compounds other than oxides and halides in our tests, it missed measured formation enthalpies by 0.06 eV per atom and volumes by 1.6% on average. Its competing phases and elements may have used any of our builds. Put on one zero, their energies agreed within 0.13 meV per atom in nine of ten, but about one magnetic run in fifty ended in another state."}, "notes": ["A learned potential took the relaxation's first steps, and DFT finished it. No distortion of lower symmetry was looked for, except any that an order of spins or orbitals brings, so the crystal may be unstable against one.", "The values with spin–orbit coupling rest on a further run, with no atom moved and the spins started along c. All the others leave it out.", "The hull is built from a list of measured and predicted phases of these elements, in the same method. Most of those were relaxed by a learned potential and then loosely by DFT, which in a few left the potential's cell as it was.", "In our tests the cohesive energies of 22 transition metals missed by 0.4 eV per atom on average, and a compound carries its elements' errors in proportion.", "The states at the Fermi level are averaged over about 0.1 eV.", "A label such as Rh1 counts that element's sites, in the structure's order.", "Our list of phases has no other structure of this formula, so none was compared.", "The magnetic orders were compared without spin–orbit coupling, which is strong on Rh, and can change which is lowest."], "caution": "Some of these results are doubtful; see the notes after them.", "structure": {"cell": {"a": 4.523, "c": 10.303}, "sites": [["La", "2g", 0, 0.5, 0.2572], ["Rh", "1a", 0, 0, 0], ["Rh", "1b", 0.5, 0.5, 0], ["Rh", "2g", 0, 0.5, 0.6132], ["Sb", "1c", 0.5, 0.5, 0.5], ["Sb", "2g", 0, 0.5, 0.8657], ["As", "1d", 0, 0, 0.5]], "relaxed_in": "r²SCAN", "before_relaxation": {"source": "a calculated one from the Alexandria database", "space_group": "P-4m2", "cell": {"a": 4.526, "c": 10.423}, "sites": [["La", "2g", 0, 0.5, 0.256], ["Rh", "1a", 0, 0, 0], ["Rh", "1b", 0.5, 0.5, 0], ["Rh", "2g", 0, 0.5, 0.6158], ["Sb", "1c", 0.5, 0.5, 0.5], ["Sb", "2g", 0, 0.5, 0.8648], ["As", "1d", 0, 0, 0.5]]}}, "values": {"formation_energy_eV_per_atom": -0.966, "energy_above_hull_meV_per_atom": 25, "cohesive_energy_eV_per_atom": 4.98, "band_gap_eV": 0.0, "states_at_fermi_level_per_eV_per_atom": 0.53, "unenhanced_sommerfeld_coefficient_mJ_per_K2_per_mol_of_atoms": 1.25, "density_g_per_cm3": 8.9, "volume_Å3_per_atom": 21.08, "magnetic_order": "antiferromagnetic", "kind_of_order_is_decided_in_this_method": false, "net_moment_μB_per_formula_unit": 0.0, "formation_energy_with_spin_orbit_eV_per_atom": -0.962, "band_gap_with_spin_orbit_eV": 0.0, "states_at_fermi_level_with_spin_orbit_per_eV_per_atom": 0.55, "dimensions_of_bonding": 3, "is_polar": false, "nearest_neighbours_Å": {"Rh–As": 2.54, "Rh–Sb": 2.54, "La–Sb": 3.37}, "neighbours": {"La": "6 Sb (2 at 3.37 and 4 at 3.44 Å), 2 As at 3.37 Å and 9 Rh (4 at 3.47, 4 at 3.48 and 1 at 3.67 Å) [1 more Sb at 4.03 Å]", "Rh1 and Rh2": "4 Sb at 2.65 Å, 4 Rh at 3.20 Å and 4 La at 3.48 Å", "Rh3": "3 Sb (2 at 2.54 and 1 at 2.60 Å), 2 As at 2.54 Å and 5 La (4 at 3.47 and 1 at 3.67 Å)", "Sb1": "4 Rh at 2.54 Å and 4 La at 3.37 Å", "Sb2": "5 Rh (1 at 2.60 and 4 at 2.65 Å) and 4 La at 3.44 Å [1 more La at 4.03 Å]", "As": "4 Rh at 2.54 Å and 4 La at 3.37 Å [distorted AsRh₄La₄ triangular dodecahedron]"}, "lowest_mixture_of_other_formulas": [{"formula": "LaRh2Sb2", "space_group": "P4/nmm", "share_of_atoms": 0.5, "formation_energy_eV_per_atom": -0.944, "structure_is_by_analogy": true}, {"formula": "LaRh2SbAs", "space_group": "P4/nmm", "share_of_atoms": 0.5, "formation_energy_eV_per_atom": -1.037, "structure_is_from": "OQMD"}], "energy_above_that_mixture_meV_per_atom": 25}, "notes_on_the_results": {"notes": ["The formation energy is relative to double hcp La, fcc Rh, rhombohedral Sb and black As (not its usual form).", "The magnetic order is undecided, since the lowest states are too close to rank with confidence. DFT often gives a metal weak moments that the real one lacks, so this one's may not be real."]}, "run_times": {"relaxation_and_ground_state": ["The learned potential PET-MAD, first guess at the structure, which DFT may not use (10 atoms): 14 s on 4 vCPUs (AMD EPYC).", "r²SCAN single point, 5 runs: from 13 s (10 atoms, 144 k-points, light settings) to 61 s (20 atoms, 72 k-points, spin-polarised, light settings) on 4 vCPUs (AMD EPYC), summing to 2.4 min.", "r²SCAN single point, 7 runs (spin-polarised): from 21 s (10 atoms, 432 k-points) to 2.0 min (40 atoms, 49 k-points, light settings) on 16 vCPUs (AMD EPYC), summing to 5.3 min.", "r²SCAN relaxation, 4 runs (spin-polarised): from 28 s (10 atoms, 192 k-points, 5 steps) to 54 s (20 atoms, 256 k-points, 4 steps) on 16 vCPUs (AMD EPYC), summing to 2.5 min.", "r²SCAN single point, 2 runs (spin-polarised, light settings): 89 s (10 atoms, 144 k-points) and 2.5 min (20 atoms, 72 k-points) on 4 vCPUs (AMD EPYC).", "r²SCAN single point, 2 runs (20 atoms, 72 k-points, spin-polarised, light settings): 61 to 89 s each on 16 vCPUs (AMD EPYC).", "r²SCAN single point with band energies (20 atoms, 256 k-points, bands at 75 k-points, spin-polarised): 70 s on 16 vCPUs (AMD EPYC).", "r²SCAN single point with density of states (20 atoms, 50 k-points, 400-point k-mesh for the density of states, spin-polarised): 38 s on 16 vCPUs (AMD EPYC).", "r²SCAN+SOC single point with density of states (20 atoms, 50 k-points, 400-point k-mesh for the density of states): 95 s on 16 vCPUs (AMD EPYC).", "Together these used 4.1 vCPU-hours."]}}